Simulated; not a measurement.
{"material": "amorphous Ge₀.₈Si₀.₂O₂ on 4H-SiC", "family": "amorphous insulators on GaN and silicon carbide", "design": {"channel": "4H-SiC", "host": "Ge", "guest": "Si", "share": 0.2, "nitrogen": 0}, "what": "one periodic stack of amorphous Ge₀.₈Si₀.₂O₂ and 4H-SiC(0001), with two interfaces", "formula": "C120Ge28H24O82Si127", "method": "Quenched from the melt with the learned potential PET-MAD, and partly relaxed in r²SCAN with the channel's inner planes held. The barriers use this stack's line-up, HSE06 edges for the channel, and dielectric-dependent PBE0 edges for the vibrating glass. The channel is two mirrored halves, whose backs are capped with hydrogen and face each other across a gap.", "check_against_measurements": {"summary": "Barriers for holes were compared with 18 photoemission values from three groups, mostly of simple oxides on GaN. A change of insulator within one group's values was 0.63 eV off, against 1.03 eV for predicting no change, but among the metal oxides alone it was hardly better than predicting no change. Barriers for electrons failed the same check (1.6 eV off, no better than no change), and oxynitrides, the interface's own dipole and the other properties are unchecked.", "properties": {"barrier for holes": {"bar": "missed, with an error in a change of 0.63 eV, where 0.5 was allowed and predicting no change gives 1.03", "least_change_taken_as_resolved": "0.65 eV"}}, "failed": {"barrier for electrons": "an error in a change of 1.63 eV, against a bar of 0.50 and 1.60 for predicting no change"}}, "known_limit": "Against 12 measured cases on GaN and SiC, ten of this method's conduction edges were within about 0.8 eV, as often high as low. MgO's was about 3 eV too low, and that of an oxide of Al and Ti 1.5 eV too high. So a change in the barrier for electrons between insulators was no better than predicting none.", "caveats": ["By our own rule, a cell is partly crystallised if its cations' strongest Bragg peak is over half a perfect crystal's. Glassy ones have 0.15 to 0.4 of it, and some lie between.", "The hybrid's gaps of these glasses can miss those of real films by about 2 eV either way. Silica's is 9.9 eV against a measured 8.9 (Afanas'ev and Stesmans, 2000), and MgO's barriers on GaN are 2.3 eV for holes and 0.1 for electrons, against a measured 1.2 and 2.8 (Supardan and colleagues, 2019)."], "quench_ps": 13.8, "partly_crystallised": false, "strongest_bragg_peak_of_the_cations": 0.194, "barriers_ev": {"electrons": 1.139, "holes": 2.86}, "r2scan_gap_at_one_k_point_ev": 0.004, "largest_force_left_ev_angstrom": 0.068, "structure_from_learned_potential": {"lattice_angstrom": [[9.228, 5.328, 0.0], [-9.228, 5.328, 0.0], [0.0, 0.0, 46.324]], "sites_fractional": [["Si", 0.9925, 0.4979, 0.5947], ["Si", 0.1681, 0.8437, 0.5941], ["Si", 0.0026, 0.0048, 0.5905], ["Si", 0.1727, 0.341, 0.5927], ["Si", 0.3356, 0.6696, 0.5916], ["Si", 0.3365, 0.1712, 0.5908], ["Si", 0.5002, 0.5064, 0.5902], ["Si", 0.6667, 0.8362, 0.59], ["Si", 0.5082, 0.0037, 0.5931], ["Si", 0.6615, 0.3372, 0.5921], ["Si", 0.833, 0.672, 0.5914], ["Si", 0.8337, 0.1688, 0.5908], ["C", 0.1635, 0.6697, 0.5811], ["C", 0.3378, 0.0032, 0.5789], ["C", 0.1699, 0.1727, 0.5778], ["C", 0.3339, 0.5039, 0.5766], ["C", 0.4995, 0.836, 0.5771], ["C", 0.4993, 0.3383, 0.577], ["C", 0.6674, 0.6699, 0.577], ["C", 0.8354, 0.003, 0.5768], ["C", 0.6679, 0.173, 0.5778], ["C", 0.8312, 0.5023, 0.5787], ["C", 0.0016, 0.8368, 0.5777], ["C", 0.0027, 0.3376, 0.5792], ["Si", 0.1655, 0.6672, 0.5388], ["Si", 0.3342, 0.9999, 0.538], ["Si", 0.1673, 0.1682, 0.5374], ["Si", 0.3332, 0.5004, 0.5369], ["Si", 0.4995, 0.8339, 0.5372], ["Si", 0.4998, 0.3339, 0.537], ["Si", 0.6667, 0.6671, 0.5369], ["Si", 0.8337, 0.0005, 0.537], ["Si", 0.6664, 0.1677, 0.5376], ["Si", 0.8331, 0.5, 0.5379], ["Si", 0.0005, 0.8337, 0.5374], ["Si", 0.0008, 0.3346, 0.5381], ["C", 0.1667, 0.5, 0.5238], ["C", 0.3333, 0.8333, 0.5238], ["C", 0.1667, 1.0, 0.5238], ["C", 0.3333, 0.3333, 0.5238], ["C", 0.5, 0.6667, 0.5238], ["C", 0.5, 0.1667, 0.5238], ["C", 0.6667, 0.5, 0.5238], ["C", 0.8333, 0.8333, 0.5238], ["C", 0.6667, 1.0, 0.5238], ["C", 0.8333, 0.3333, 0.5238], ["C", 0.0, 0.6667, 0.5238], ["C", 0.0, 0.1667, 0.5238], ["Si", 0.1667, 0.5, 0.4829], ["Si", 0.3333, 0.8333, 0.4829], ["Si", 0.1667, 1.0, 0.4829], ["Si", 0.3333, 0.3333, 0.4829], ["Si", 0.5, 0.6667, 0.4829], ["Si", 0.5, 0.1667, 0.4829], ["Si", 0.6667, 0.5, 0.4829], ["Si", 0.8333, 0.8333, 0.4829], ["Si", 0.6667, 1.0, 0.4829], ["Si", 0.8333, 0.3333, 0.4829], ["Si", 0.0, 0.6667, 0.4829], ["Si", 0.0, 0.1667, 0.4829], ["C", 0.1667, 0.6667, 0.4693], ["C", 0.3333, 0.0, 0.4693], ["C", 0.1667, 0.1667, 0.4693], ["C", 0.3333, 0.5, 0.4693], ["C", 0.5, 0.8333, 0.4693], ["C", 0.5, 0.3333, 0.4693], ["C", 0.6667, 0.6667, 0.4693], ["C", 0.8333, 0.0, 0.4693], ["C", 0.6667, 0.1667, 0.4693], ["C", 0.8333, 0.5, 0.4693], ["C", 0.0, 0.8333, 0.4693], ["C", 0.0, 0.3333, 0.4693], ["Si", 0.1667, 0.6667, 0.4285], ["Si", 0.3333, 0.0, 0.4285], ["Si", 0.1667, 0.1667, 0.4285], ["Si", 0.3333, 0.5, 0.4285], ["Si", 0.5, 0.8333, 0.4285], ["Si", 0.5, 0.3333, 0.4285], ["Si", 0.6667, 0.6667, 0.4285], ["Si", 0.8333, 0.0, 0.4285], ["Si", 0.6667, 0.1667, 0.4285], ["Si", 0.8333, 0.5, 0.4285], ["Si", 0.0, 0.8333, 0.4285], ["Si", 0.0, 0.3333, 0.4285], ["C", 1.0, 0.5, 0.415], ["C", 0.1667, 0.8333, 0.415], ["C", 0.0, 0.0, 0.415], ["C", 0.1667, 0.3333, 0.415], ["C", 0.3333, 0.6667, 0.415], ["C", 0.3333, 0.1667, 0.415], ["C", 0.5, 0.5, 0.415], ["C", 0.6667, 0.8333, 0.415], ["C", 0.5, 1.0, 0.415], ["C", 0.6667, 0.3333, 0.415], ["C", 0.8333, 0.6667, 0.415], ["C", 0.8333, 0.1667, 0.415], ["Si", 1.0, 0.5, 0.3742], ["Si", 0.1667, 0.8333, 0.3742], ["Si", 0.0, 0.0, 0.3742], ["Si", 0.1667, 0.3333, 0.3742], ["Si", 0.3333, 0.6667, 0.3742], ["Si", 0.3333, 0.1667, 0.3742], ["Si", 0.5, 0.5, 0.3742], ["Si", 0.6667, 0.8333, 0.3742], ["Si", 0.5, 1.0, 0.3742], ["Si", 0.6667, 0.3333, 0.3742], ["Si", 0.8333, 0.6667, 0.3742], ["Si", 0.8333, 0.1667, 0.3742], ["C", 0.1667, 0.6667, 0.3606], ["C", 0.3333, 0.0, 0.3606], ["C", 0.1667, 0.1667, 0.3606], ["C", 0.3333, 0.5, 0.3606], ["C", 0.5, 0.8333, 0.3606], ["C", 0.5, 0.3333, 0.3606], ["C", 0.6667, 0.6667, 0.3606], ["C", 0.8333, 0.0, 0.3606], ["C", 0.6667, 0.1667, 0.3606], ["C", 0.8333, 0.5, 0.3606], ["C", 0.0, 0.8333, 0.3606], ["C", 0.0, 0.3333, 0.3606], ["H", 0.1667, 0.6667, 0.3375], ["H", 0.3333, 0.0, 0.3375], ["H", 0.1667, 0.1667, 0.3375], ["H", 0.3333, 0.5, 0.3375], ["H", 0.5, 0.8333, 0.3375], ["H", 0.5, 0.3333, 0.3375], ["H", 0.6667, 0.6667, 0.3375], ["H", 0.8333, 0.0, 0.3375], ["H", 0.6667, 0.1667, 0.3375], ["H", 0.8333, 0.5, 0.3375], ["H", 0.0, 0.8333, 0.3375], ["H", 0.0, 0.3333, 0.3375], ["Si", 0.0125, 0.5116, 0.9976], ["Si", 0.1669, 0.8403, 0.002], ["Si", 0.0002, 0.0031, 0.9991], ["Si", 0.1724, 0.3365, 0.9998], ["Si", 0.3355, 0.6699, 0.0016], ["Si", 0.3352, 0.1632, 0.9976], ["Si", 0.5043, 0.5072, 0.9987], ["Si", 0.6695, 0.8357, 0.0013], ["Si", 0.493, 0.9965, 0.9995], ["Si", 0.6727, 0.33, 0.9972], ["Si", 0.8381, 0.6729, 0.0001], ["Si", 0.8345, 0.1671, 0.9992], ["C", 0.1701, 0.6727, 0.0146], ["C", 0.3346, 0.003, 0.0151], ["C", 0.1696, 0.1678, 0.0126], ["C", 0.3369, 0.5023, 0.014], ["C", 0.5022, 0.8354, 0.0141], ["C", 0.5042, 0.3359, 0.0104], ["C", 0.6694, 0.6684, 0.0141], ["C", 0.8357, 0.0033, 0.0139], ["C", 0.6661, 0.1637, 0.0128], ["C", 0.8382, 0.5021, 0.0112], ["C", 0.9998, 0.8382, 0.0146], ["C", 0.0028, 0.3376, 0.0119], ["Si", 0.1668, 0.6673, 0.0546], ["Si", 0.3338, 0.0009, 0.0547], ["Si", 0.1674, 0.1665, 0.0536], ["Si", 0.3341, 0.5001, 0.0544], ["Si", 0.5003, 0.8341, 0.0545], ["Si", 0.5008, 0.3336, 0.0528], ["Si", 0.6669, 0.6666, 0.0544], ["Si", 0.834, 0.0008, 0.0543], ["Si", 0.6663, 0.166, 0.0537], ["Si", 0.8343, 0.5, 0.0531], ["Si", 0.9997, 0.8345, 0.0546], ["Si", 0.0003, 0.3344, 0.0534], ["C", 0.1667, 0.5, 0.0678], ["C", 0.3333, 0.8333, 0.0678], ["C", 0.1667, 1.0, 0.0678], ["C", 0.3333, 0.3333, 0.0678], ["C", 0.5, 0.6667, 0.0678], ["C", 0.5, 0.1667, 0.0678], ["C", 0.6667, 0.5, 0.0678], ["C", 0.8333, 0.8333, 0.0678], ["C", 0.6667, 1.0, 0.0678], ["C", 0.8333, 0.3333, 0.0678], ["C", 0.0, 0.6667, 0.0678], ["C", 0.0, 0.1667, 0.0678], ["Si", 0.1667, 0.5, 0.1087], ["Si", 0.3333, 0.8333, 0.1087], ["Si", 0.1667, 1.0, 0.1087], ["Si", 0.3333, 0.3333, 0.1087], ["Si", 0.5, 0.6667, 0.1087], ["Si", 0.5, 0.1667, 0.1087], ["Si", 0.6667, 0.5, 0.1087], ["Si", 0.8333, 0.8333, 0.1087], ["Si", 0.6667, 1.0, 0.1087], ["Si", 0.8333, 0.3333, 0.1087], ["Si", 0.0, 0.6667, 0.1087], ["Si", 0.0, 0.1667, 0.1087], ["C", 0.1667, 0.6667, 0.1223], ["C", 0.3333, 0.0, 0.1223], ["C", 0.1667, 0.1667, 0.1223], ["C", 0.3333, 0.5, 0.1223], ["C", 0.5, 0.8333, 0.1223], ["C", 0.5, 0.3333, 0.1223], ["C", 0.6667, 0.6667, 0.1223], ["C", 0.8333, 0.0, 0.1223], ["C", 0.6667, 0.1667, 0.1223], ["C", 0.8333, 0.5, 0.1223], ["C", 0.0, 0.8333, 0.1223], ["C", 0.0, 0.3333, 0.1223], ["Si", 0.1667, 0.6667, 0.1631], ["Si", 0.3333, 0.0, 0.1631], ["Si", 0.1667, 0.1667, 0.1631], ["Si", 0.3333, 0.5, 0.1631], ["Si", 0.5, 0.8333, 0.1631], ["Si", 0.5, 0.3333, 0.1631], ["Si", 0.6667, 0.6667, 0.1631], ["Si", 0.8333, 0.0, 0.1631], ["Si", 0.6667, 0.1667, 0.1631], ["Si", 0.8333, 0.5, 0.1631], ["Si", 0.0, 0.8333, 0.1631], ["Si", 0.0, 0.3333, 0.1631], ["C", 1.0, 0.5, 0.1765], ["C", 0.1667, 0.8333, 0.1765], ["C", 0.0, 0.0, 0.1765], ["C", 0.1667, 0.3333, 0.1765], ["C", 0.3333, 0.6667, 0.1765], ["C", 0.3333, 0.1667, 0.1765], ["C", 0.5, 0.5, 0.1765], ["C", 0.6667, 0.8333, 0.1765], ["C", 0.5, 1.0, 0.1765], ["C", 0.6667, 0.3333, 0.1765], ["C", 0.8333, 0.6667, 0.1765], ["C", 0.8333, 0.1667, 0.1765], ["Si", 1.0, 0.5, 0.2174], ["Si", 0.1667, 0.8333, 0.2174], ["Si", 0.0, 0.0, 0.2174], ["Si", 0.1667, 0.3333, 0.2174], ["Si", 0.3333, 0.6667, 0.2174], ["Si", 0.3333, 0.1667, 0.2174], ["Si", 0.5, 0.5, 0.2174], ["Si", 0.6667, 0.8333, 0.2174], ["Si", 0.5, 1.0, 0.2174], ["Si", 0.6667, 0.3333, 0.2174], ["Si", 0.8333, 0.6667, 0.2174], ["Si", 0.8333, 0.1667, 0.2174], ["C", 0.1667, 0.6667, 0.231], ["C", 0.3333, 0.0, 0.231], ["C", 0.1667, 0.1667, 0.231], ["C", 0.3333, 0.5, 0.231], ["C", 0.5, 0.8333, 0.231], ["C", 0.5, 0.3333, 0.231], ["C", 0.6667, 0.6667, 0.231], ["C", 0.8333, 0.0, 0.231], ["C", 0.6667, 0.1667, 0.231], ["C", 0.8333, 0.5, 0.231], ["C", 0.0, 0.8333, 0.231], ["C", 0.0, 0.3333, 0.231], ["H", 0.1667, 0.6667, 0.2541], ["H", 0.3333, 0.0, 0.2541], ["H", 0.1667, 0.1667, 0.2541], ["H", 0.3333, 0.5, 0.2541], ["H", 0.5, 0.8333, 0.2541], ["H", 0.5, 0.3333, 0.2541], ["H", 0.6667, 0.6667, 0.2541], ["H", 0.8333, 0.0, 0.2541], ["H", 0.6667, 0.1667, 0.2541], ["H", 0.8333, 0.5, 0.2541], ["H", 0.0, 0.8333, 0.2541], ["H", 0.0, 0.3333, 0.2541], ["O", 0.3432, 0.6571, 0.6261], ["Si", 0.7342, 0.8792, 0.6872], ["O", 0.8271, 0.299, 0.9046], ["O", 0.3002, 0.0431, 0.9105], ["O", 0.349, 0.5836, 0.679], ["O", 0.8638, 0.4136, 0.8247], ["O", 0.4991, 0.7518, 0.9196], ["O", 0.7979, 0.2717, 0.6726], ["O", 0.398, 0.3621, 0.6697], ["O", 0.4612, 0.9777, 0.9649], ["O", 0.3376, 0.2306, 0.7222], ["O", 0.1956, 0.5059, 0.9216], ["O", 0.0374, 0.4857, 0.7776], ["Ge", 0.3862, 0.2328, 0.9048], ["O", 0.5906, 0.8251, 0.7578], ["Si", 0.2051, 0.6321, 0.943], ["O", 0.1848, 0.1014, 0.6764], ["O", 0.6652, 0.8413, 0.6243], ["Ge", 0.1912, 0.5027, 0.7004], ["O", 0.8139, 0.5189, 0.6728], ["O", 0.1839, 0.3413, 0.9651], ["Si", 0.1914, 0.3556, 0.9302], ["O", 0.5855, 0.1818, 0.8239], ["O", 0.5379, 0.0076, 0.6274], ["Ge", 0.3516, 0.5137, 0.6449], ["Ge", 0.3001, 0.4302, 0.79], ["Ge", 0.4855, 0.2745, 0.6505], ["O", 0.8467, 0.2161, 0.7868], ["O", 0.6913, 0.7107, 0.6781], ["O", 0.8529, 0.5302, 0.924], ["O", 0.509, 0.1808, 0.678], ["Ge", 0.9696, 0.1523, 0.7911], ["Ge", 0.8696, 0.6976, 0.9287], ["O", 0.0548, 0.5044, 0.6808], ["Ge", 0.4604, 0.0879, 0.7966], ["O", 0.3319, 0.6098, 0.787], ["O", 0.5051, 0.5901, 0.8649], ["Si", 0.2676, 0.2534, 0.6935], ["O", 0.802, 0.8063, 0.855], ["Ge", 0.0993, 0.9633, 0.6514], ["O", 0.3341, 0.1383, 0.9631], ["Ge", 0.6226, 0.7652, 0.8522], ["O", 0.8355, 0.1591, 0.9636], ["Ge", 0.5885, 0.6891, 0.942], ["O", 0.9698, 0.0937, 0.8265], ["O", 0.4353, 0.4299, 0.7685], ["O", 0.0534, 0.5451, 0.963], ["Ge", 0.6159, 0.927, 0.906], ["O", 0.1356, 0.2876, 0.777], ["Ge", 0.6843, 0.3653, 0.8339], ["O", 0.5817, 0.4424, 0.8219], ["Ge", 0.6733, 0.2441, 0.9276], ["O", 0.4971, 0.5115, 0.6255], ["O", 0.6737, 0.837, 0.9663], ["Ge", 0.8252, 0.6815, 0.6635], ["O", 0.8452, 0.6971, 0.9658], ["O", 0.9109, 0.9975, 0.7706], ["O", 0.2802, 0.0376, 0.8033], ["O", 0.204, 0.6013, 0.7319], ["Ge", 0.3059, 0.9617, 0.9444], ["O", 0.4482, 0.9182, 0.7947], ["O", 0.7075, 0.6843, 0.9168], ["O", 0.0187, 0.016, 0.6249], ["Si", 0.0984, 0.6217, 0.7555], ["Ge", 0.6964, 0.9999, 0.6445], ["O", 0.0933, 0.9604, 0.8618], ["Ge", 0.7867, 0.5496, 0.7499], ["O", 0.2993, 0.3909, 0.8263], ["O", 0.3332, 0.6675, 0.9667], ["O", 0.8274, 0.1582, 0.6252], ["O", 0.9585, 0.475, 0.6292], ["Ge", 0.449, 0.4247, 0.8475], ["O", 0.6071, 0.779, 0.8149], ["Si", 0.8805, 0.3817, 0.7911], ["O", 0.9883, 0.8327, 0.8091], ["Ge", 0.9595, 0.9304, 0.8368], ["O", 0.0471, 0.2146, 0.9185], ["O", 0.395, 0.2667, 0.8671], ["O", 0.3424, 0.1731, 0.6259], ["O", 0.6344, 0.4354, 0.7286], ["O", 0.1559, 0.8527, 0.9676], ["Ge", 0.7653, 0.8521, 0.7541], ["O", 0.9904, 0.0085, 0.9636], ["O", 0.4983, 0.1817, 0.7638], ["O", 0.8302, 0.6825, 0.6257], ["Ge", 0.0938, 0.8025, 0.8749], ["O", 0.1662, 0.7658, 0.7757], ["Ge", 0.6524, 0.1777, 0.6994], ["O", 0.1965, 0.3622, 0.6278], ["O", 0.7694, 0.6942, 0.7616], ["O", 0.2029, 0.8055, 0.8432], ["O", 0.6962, 0.3112, 0.9632], ["O", 0.713, 0.425, 0.8692], ["Si", 0.9043, 0.4377, 0.6633], ["O", 0.6396, 0.3435, 0.6271], ["O", 0.0183, 0.8226, 0.9089], ["O", 0.9616, 0.6102, 0.7365], ["Ge", 0.1623, 0.8507, 0.809], ["O", 0.169, 0.3262, 0.7019], ["O", 0.0153, 0.6094, 0.873], ["Ge", 0.8663, 0.4688, 0.8902], ["O", 0.7953, 0.9755, 0.9142], ["O", 0.9916, 0.8231, 0.6748], ["Ge", 0.9143, 0.0851, 0.9405], ["O", 0.5767, 0.0609, 0.9158], ["O", 0.5085, 0.5312, 0.9634], ["Ge", 0.473, 0.3159, 0.7478], ["O", 0.6039, 0.9198, 0.6791], ["O", 0.5626, 0.312, 0.9169], ["O", 0.7653, 0.4198, 0.776], ["O", 0.801, 0.9085, 0.7188], ["O", 0.2478, 0.7803, 0.9253], ["O", 0.8473, 0.9982, 0.665], ["Ge", 0.4887, 0.7814, 0.7895], ["O", 0.3276, 0.3515, 0.9166], ["O", 0.1686, 0.8709, 0.6289], ["O", 0.5957, 0.8978, 0.8685]]}, "structure_after_r2scan": {"lattice_angstrom": [[9.228, 5.328, 0.0], [-9.228, 5.328, 0.0], [0.0, 0.0, 46.324]], "sites_fractional": [["Si", 0.9905, 0.4945, 0.5947], ["Si", 0.1667, 0.839, 0.5936], ["Si", 0.0011, 0.0012, 0.5907], ["Si", 0.17, 0.3379, 0.5925], ["Si", 0.3335, 0.6693, 0.591], ["Si", 0.3346, 0.1672, 0.591], ["Si", 0.4985, 0.5035, 0.5909], ["Si", 0.666, 0.8333, 0.5901], ["Si", 0.5089, 0.0017, 0.5929], ["Si", 0.6599, 0.3332, 0.5926], ["Si", 0.8311, 0.6682, 0.5915], ["Si", 0.8349, 0.1677, 0.5901], ["C", 0.1608, 0.666, 0.5808], ["C", 0.3367, 0.9997, 0.579], ["C", 0.1678, 0.1693, 0.5782], ["C", 0.3324, 0.5019, 0.577], ["C", 0.4987, 0.8335, 0.577], ["C", 0.4976, 0.3353, 0.5777], ["C", 0.6655, 0.6665, 0.5774], ["C", 0.8339, 0.9997, 0.5768], ["C", 0.6676, 0.1708, 0.5778], ["C", 0.8291, 0.4988, 0.5791], ["C", 0.9994, 0.8329, 0.5778], ["C", 0.0017, 0.3359, 0.5788], ["Si", 0.1651, 0.6666, 0.5385], ["Si", 0.3345, 0.9997, 0.538], ["Si", 0.1673, 0.1679, 0.5375], ["Si", 0.3334, 0.5004, 0.5371], ["Si", 0.4998, 0.8338, 0.5371], ["Si", 0.4999, 0.334, 0.5373], ["Si", 0.6666, 0.6668, 0.5371], ["Si", 0.8338, 0.0001, 0.5369], ["Si", 0.6667, 0.1679, 0.5375], ["Si", 0.8328, 0.4996, 0.538], ["Si", 0.0003, 0.8333, 0.5375], ["Si", 0.001, 0.3346, 0.5378], ["C", 0.1667, 0.5, 0.5238], ["C", 0.3333, 0.8333, 0.5238], ["C", 0.1667, 1.0, 0.5238], ["C", 0.3333, 0.3333, 0.5238], ["C", 0.5, 0.6667, 0.5238], ["C", 0.5, 0.1667, 0.5238], ["C", 0.6667, 0.5, 0.5238], ["C", 0.8333, 0.8333, 0.5238], ["C", 0.6667, 1.0, 0.5238], ["C", 0.8333, 0.3333, 0.5238], ["C", 0.0, 0.6667, 0.5238], ["C", 0.0, 0.1667, 0.5238], ["Si", 0.1667, 0.5, 0.4829], ["Si", 0.3333, 0.8333, 0.4829], ["Si", 0.1667, 1.0, 0.4829], ["Si", 0.3333, 0.3333, 0.4829], ["Si", 0.5, 0.6667, 0.4829], ["Si", 0.5, 0.1667, 0.4829], ["Si", 0.6667, 0.5, 0.4829], ["Si", 0.8333, 0.8333, 0.4829], ["Si", 0.6667, 1.0, 0.4829], ["Si", 0.8333, 0.3333, 0.4829], ["Si", 0.0, 0.6667, 0.4829], ["Si", 0.0, 0.1667, 0.4829], ["C", 0.1667, 0.6667, 0.4693], ["C", 0.3333, 0.0, 0.4693], ["C", 0.1667, 0.1667, 0.4693], ["C", 0.3333, 0.5, 0.4693], ["C", 0.5, 0.8333, 0.4693], ["C", 0.5, 0.3333, 0.4693], ["C", 0.6667, 0.6667, 0.4693], ["C", 0.8333, 0.0, 0.4693], ["C", 0.6667, 0.1667, 0.4693], ["C", 0.8333, 0.5, 0.4693], ["C", 0.0, 0.8333, 0.4693], ["C", 0.0, 0.3333, 0.4693], ["Si", 0.1667, 0.6667, 0.4285], ["Si", 0.3333, 0.0, 0.4285], ["Si", 0.1667, 0.1667, 0.4285], ["Si", 0.3333, 0.5, 0.4285], ["Si", 0.5, 0.8333, 0.4285], ["Si", 0.5, 0.3333, 0.4285], ["Si", 0.6667, 0.6667, 0.4285], ["Si", 0.8333, 0.0, 0.4285], ["Si", 0.6667, 0.1667, 0.4285], ["Si", 0.8333, 0.5, 0.4285], ["Si", 0.0, 0.8333, 0.4285], ["Si", 0.0, 0.3333, 0.4285], ["C", 1.0, 0.5, 0.415], ["C", 0.1667, 0.8333, 0.415], ["C", 0.0, 0.0, 0.415], ["C", 0.1667, 0.3333, 0.415], ["C", 0.3333, 0.6667, 0.415], ["C", 0.3333, 0.1667, 0.415], ["C", 0.5, 0.5, 0.415], ["C", 0.6667, 0.8333, 0.415], ["C", 0.5, 1.0, 0.415], ["C", 0.6667, 0.3333, 0.415], ["C", 0.8333, 0.6667, 0.415], ["C", 0.8333, 0.1667, 0.415], ["Si", 1.0, 0.5, 0.3742], ["Si", 0.1667, 0.8333, 0.3742], ["Si", 0.0, 0.0, 0.3742], ["Si", 0.1667, 0.3333, 0.3742], ["Si", 0.3333, 0.6667, 0.3742], ["Si", 0.3333, 0.1667, 0.3742], ["Si", 0.5, 0.5, 0.3742], ["Si", 0.6667, 0.8333, 0.3742], ["Si", 0.5, 1.0, 0.3742], ["Si", 0.6667, 0.3333, 0.3742], ["Si", 0.8333, 0.6667, 0.3742], ["Si", 0.8333, 0.1667, 0.3742], ["C", 0.1667, 0.6667, 0.3606], ["C", 0.3333, 0.0, 0.3606], ["C", 0.1667, 0.1667, 0.3606], ["C", 0.3333, 0.5, 0.3606], ["C", 0.5, 0.8333, 0.3606], ["C", 0.5, 0.3333, 0.3606], ["C", 0.6667, 0.6667, 0.3606], ["C", 0.8333, 0.0, 0.3606], ["C", 0.6667, 0.1667, 0.3606], ["C", 0.8333, 0.5, 0.3606], ["C", 0.0, 0.8333, 0.3606], ["C", 0.0, 0.3333, 0.3606], ["H", 0.1667, 0.6667, 0.3375], ["H", 0.3333, 0.0, 0.3375], ["H", 0.1667, 0.1667, 0.3375], ["H", 0.3333, 0.5, 0.3375], ["H", 0.5, 0.8333, 0.3375], ["H", 0.5, 0.3333, 0.3375], ["H", 0.6667, 0.6667, 0.3375], ["H", 0.8333, 0.0, 0.3375], ["H", 0.6667, 0.1667, 0.3375], ["H", 0.8333, 0.5, 0.3375], ["H", 0.0, 0.8333, 0.3375], ["H", 0.0, 0.3333, 0.3375], ["Si", 0.0105, 0.5075, 0.9977], ["Si", 0.1649, 0.8362, 0.0022], ["Si", 0.9983, 0.9996, 0.9991], ["Si", 0.1709, 0.3331, 0.9999], ["Si", 0.3337, 0.6659, 0.0018], ["Si", 0.3333, 0.1601, 0.9978], ["Si", 0.5027, 0.5033, 0.9991], ["Si", 0.6678, 0.8322, 0.0013], ["Si", 0.4919, 0.994, 0.9998], ["Si", 0.6704, 0.3259, 0.9977], ["Si", 0.8365, 0.6686, 0.9998], ["Si", 0.8324, 0.1633, 0.9993], ["C", 0.168, 0.6686, 0.0147], ["C", 0.3321, 0.9989, 0.0153], ["C", 0.1671, 0.1642, 0.0128], ["C", 0.3347, 0.4983, 0.0142], ["C", 0.5003, 0.8318, 0.0141], ["C", 0.5018, 0.3319, 0.0107], ["C", 0.6681, 0.6648, 0.0141], ["C", 0.8333, 0.9993, 0.0141], ["C", 0.664, 0.1595, 0.0133], ["C", 0.8359, 0.4979, 0.0113], ["C", 0.9972, 0.8339, 0.0144], ["C", 0.0007, 0.3336, 0.0119], ["Si", 0.1669, 0.6671, 0.0546], ["Si", 0.3337, 0.0006, 0.0548], ["Si", 0.1673, 0.1661, 0.0537], ["Si", 0.334, 0.4997, 0.0544], ["Si", 0.5004, 0.8339, 0.0544], ["Si", 0.5006, 0.3333, 0.0529], ["Si", 0.6672, 0.6664, 0.0543], ["Si", 0.8339, 0.0004, 0.0543], ["Si", 0.6662, 0.1654, 0.0539], ["Si", 0.8343, 0.4998, 0.0531], ["Si", 0.9996, 0.8342, 0.0545], ["Si", 0.0003, 0.334, 0.0534], ["C", 0.1667, 0.5, 0.0678], ["C", 0.3333, 0.8333, 0.0678], ["C", 0.1667, 1.0, 0.0678], ["C", 0.3333, 0.3333, 0.0678], ["C", 0.5, 0.6667, 0.0678], ["C", 0.5, 0.1667, 0.0678], ["C", 0.6667, 0.5, 0.0678], ["C", 0.8333, 0.8333, 0.0678], ["C", 0.6667, 1.0, 0.0678], ["C", 0.8333, 0.3333, 0.0678], ["C", 0.0, 0.6667, 0.0678], ["C", 0.0, 0.1667, 0.0678], ["Si", 0.1667, 0.5, 0.1087], ["Si", 0.3333, 0.8333, 0.1087], ["Si", 0.1667, 1.0, 0.1087], ["Si", 0.3333, 0.3333, 0.1087], ["Si", 0.5, 0.6667, 0.1087], ["Si", 0.5, 0.1667, 0.1087], ["Si", 0.6667, 0.5, 0.1087], ["Si", 0.8333, 0.8333, 0.1087], ["Si", 0.6667, 1.0, 0.1087], ["Si", 0.8333, 0.3333, 0.1087], ["Si", 0.0, 0.6667, 0.1087], ["Si", 0.0, 0.1667, 0.1087], ["C", 0.1667, 0.6667, 0.1223], ["C", 0.3333, 0.0, 0.1223], ["C", 0.1667, 0.1667, 0.1223], ["C", 0.3333, 0.5, 0.1223], ["C", 0.5, 0.8333, 0.1223], ["C", 0.5, 0.3333, 0.1223], ["C", 0.6667, 0.6667, 0.1223], ["C", 0.8333, 0.0, 0.1223], ["C", 0.6667, 0.1667, 0.1223], ["C", 0.8333, 0.5, 0.1223], ["C", 0.0, 0.8333, 0.1223], ["C", 0.0, 0.3333, 0.1223], ["Si", 0.1667, 0.6667, 0.1631], ["Si", 0.3333, 0.0, 0.1631], ["Si", 0.1667, 0.1667, 0.1631], ["Si", 0.3333, 0.5, 0.1631], ["Si", 0.5, 0.8333, 0.1631], ["Si", 0.5, 0.3333, 0.1631], ["Si", 0.6667, 0.6667, 0.1631], ["Si", 0.8333, 0.0, 0.1631], ["Si", 0.6667, 0.1667, 0.1631], ["Si", 0.8333, 0.5, 0.1631], ["Si", 0.0, 0.8333, 0.1631], ["Si", 0.0, 0.3333, 0.1631], ["C", 1.0, 0.5, 0.1765], ["C", 0.1667, 0.8333, 0.1765], ["C", 0.0, 0.0, 0.1765], ["C", 0.1667, 0.3333, 0.1765], ["C", 0.3333, 0.6667, 0.1765], ["C", 0.3333, 0.1667, 0.1765], ["C", 0.5, 0.5, 0.1765], ["C", 0.6667, 0.8333, 0.1765], ["C", 0.5, 1.0, 0.1765], ["C", 0.6667, 0.3333, 0.1765], ["C", 0.8333, 0.6667, 0.1765], ["C", 0.8333, 0.1667, 0.1765], ["Si", 1.0, 0.5, 0.2174], ["Si", 0.1667, 0.8333, 0.2174], ["Si", 0.0, 0.0, 0.2174], ["Si", 0.1667, 0.3333, 0.2174], ["Si", 0.3333, 0.6667, 0.2174], ["Si", 0.3333, 0.1667, 0.2174], ["Si", 0.5, 0.5, 0.2174], ["Si", 0.6667, 0.8333, 0.2174], ["Si", 0.5, 1.0, 0.2174], ["Si", 0.6667, 0.3333, 0.2174], ["Si", 0.8333, 0.6667, 0.2174], ["Si", 0.8333, 0.1667, 0.2174], ["C", 0.1667, 0.6667, 0.231], ["C", 0.3333, 0.0, 0.231], ["C", 0.1667, 0.1667, 0.231], ["C", 0.3333, 0.5, 0.231], ["C", 0.5, 0.8333, 0.231], ["C", 0.5, 0.3333, 0.231], ["C", 0.6667, 0.6667, 0.231], ["C", 0.8333, 0.0, 0.231], ["C", 0.6667, 0.1667, 0.231], ["C", 0.8333, 0.5, 0.231], ["C", 0.0, 0.8333, 0.231], ["C", 0.0, 0.3333, 0.231], ["H", 0.1667, 0.6667, 0.2541], ["H", 0.3333, 0.0, 0.2541], ["H", 0.1667, 0.1667, 0.2541], ["H", 0.3333, 0.5, 0.2541], ["H", 0.5, 0.8333, 0.2541], ["H", 0.5, 0.3333, 0.2541], ["H", 0.6667, 0.6667, 0.2541], ["H", 0.8333, 0.0, 0.2541], ["H", 0.6667, 0.1667, 0.2541], ["H", 0.8333, 0.5, 0.2541], ["H", 0.0, 0.8333, 0.2541], ["H", 0.0, 0.3333, 0.2541], ["O", 0.3383, 0.6622, 0.626], ["Si", 0.7352, 0.8761, 0.6874], ["O", 0.8229, 0.2738, 0.9093], ["O", 0.2873, 0.0289, 0.9117], ["O", 0.3414, 0.5635, 0.6785], ["O", 0.8512, 0.3741, 0.8234], ["O", 0.4937, 0.7382, 0.9199], ["O", 0.78, 0.2496, 0.6708], ["O", 0.4124, 0.3373, 0.6731], ["O", 0.4604, 0.9761, 0.9652], ["O", 0.3222, 0.1847, 0.723], ["O", 0.1923, 0.4956, 0.922], ["O", 0.0238, 0.4418, 0.7762], ["Ge", 0.3785, 0.2171, 0.9058], ["O", 0.5744, 0.7759, 0.7571], ["Si", 0.2031, 0.6227, 0.9432], ["O", 0.1814, 0.0818, 0.6759], ["O", 0.666, 0.838, 0.6248], ["Ge", 0.1836, 0.4726, 0.6997], ["O", 0.8123, 0.5074, 0.6739], ["O", 0.1814, 0.3344, 0.9653], ["Si", 0.1883, 0.3454, 0.9303], ["O", 0.5695, 0.1399, 0.8234], ["O", 0.5444, 0.0063, 0.6271], ["Ge", 0.3436, 0.5168, 0.6427], ["Ge", 0.2894, 0.384, 0.7893], ["Ge", 0.4816, 0.2474, 0.6511], ["O", 0.8335, 0.1745, 0.7866], ["O", 0.6896, 0.707, 0.6787], ["O", 0.8294, 0.5031, 0.9232], ["O", 0.4888, 0.1277, 0.6755], ["Ge", 0.9558, 0.1104, 0.7909], ["Ge", 0.8611, 0.6755, 0.928], ["O", 0.039, 0.4645, 0.6815], ["Ge", 0.4482, 0.0417, 0.7959], ["O", 0.3188, 0.5621, 0.7855], ["O", 0.4964, 0.5583, 0.8657], ["Si", 0.2714, 0.2292, 0.6937], ["O", 0.7907, 0.7704, 0.8547], ["Ge", 0.0941, 0.947, 0.6507], ["O", 0.3278, 0.1297, 0.9637], ["Ge", 0.612, 0.7325, 0.8523], ["O", 0.8287, 0.1489, 0.9639], ["Ge", 0.5868, 0.6808, 0.9422], ["O", 0.9612, 0.0564, 0.8265], ["O", 0.4281, 0.3784, 0.7701], ["O", 0.0508, 0.539, 0.9631], ["Ge", 0.6092, 0.9106, 0.9048], ["O", 0.1238, 0.2408, 0.7769], ["Ge", 0.6727, 0.3224, 0.8337], ["O", 0.5798, 0.412, 0.8234], ["Ge", 0.6605, 0.2203, 0.9294], ["O", 0.4904, 0.5088, 0.6265], ["O", 0.671, 0.8294, 0.9663], ["Ge", 0.8181, 0.6677, 0.6635], ["O", 0.8433, 0.6848, 0.9653], ["O", 0.8888, 0.9449, 0.7737], ["O", 0.2687, 0.9937, 0.8028], ["O", 0.1966, 0.5682, 0.7315], ["Ge", 0.3012, 0.9506, 0.9445], ["O", 0.4354, 0.8715, 0.7953], ["O", 0.7045, 0.675, 0.9169], ["O", 0.0122, 0.0035, 0.6254], ["Si", 0.0866, 0.5805, 0.7547], ["Ge", 0.7046, 0.0013, 0.643], ["O", 0.0817, 0.9211, 0.8607], ["Ge", 0.7742, 0.5063, 0.7477], ["O", 0.2922, 0.3559, 0.826], ["O", 0.33, 0.6594, 0.9671], ["O", 0.837, 0.1578, 0.6247], ["O", 0.9551, 0.4671, 0.6295], ["Ge", 0.4424, 0.3952, 0.8474], ["O", 0.5901, 0.7339, 0.815], ["Si", 0.8667, 0.3408, 0.7899], ["O", 0.9742, 0.7867, 0.809], ["Ge", 0.9469, 0.8901, 0.8357], ["O", 0.044, 0.2039, 0.919], ["O", 0.3853, 0.2406, 0.8682], ["O", 0.3381, 0.1625, 0.6262], ["O", 0.6203, 0.3876, 0.7275], ["O", 0.1525, 0.8447, 0.9677], ["Ge", 0.7523, 0.8141, 0.7527], ["O", 0.9852, 0.0017, 0.9638], ["O", 0.4885, 0.1324, 0.7627], ["O", 0.8223, 0.6695, 0.6261], ["Ge", 0.0797, 0.7627, 0.8736], ["O", 0.1534, 0.721, 0.7758], ["Ge", 0.6344, 0.13, 0.6954], ["O", 0.1904, 0.3598, 0.6279], ["O", 0.7601, 0.6564, 0.7567], ["O", 0.189, 0.7617, 0.8428], ["O", 0.6911, 0.2994, 0.9642], ["O", 0.6984, 0.3645, 0.87], ["Si", 0.8946, 0.4191, 0.6628], ["O", 0.636, 0.332, 0.6281], ["O", 0.0137, 0.7897, 0.908], ["O", 0.9506, 0.5683, 0.7355], ["Ge", 0.149, 0.8073, 0.8084], ["O", 0.1766, 0.3051, 0.7032], ["O", 0.0025, 0.5699, 0.8737], ["Ge", 0.8537, 0.4329, 0.8914], ["O", 0.7885, 0.9645, 0.9144], ["O", 0.984, 0.8099, 0.6747], ["Ge", 0.9075, 0.0758, 0.9405], ["O", 0.5638, 0.0405, 0.9147], ["O", 0.5064, 0.5244, 0.9639], ["Ge", 0.4621, 0.268, 0.7474], ["O", 0.6091, 0.932, 0.6798], ["O", 0.5515, 0.291, 0.9194], ["O", 0.7526, 0.3812, 0.775], ["O", 0.7917, 0.9028, 0.7198], ["O", 0.2483, 0.7715, 0.926], ["O", 0.8472, 0.9958, 0.6655], ["Ge", 0.4738, 0.734, 0.7888], ["O", 0.3245, 0.3402, 0.9171], ["O", 0.1652, 0.8581, 0.6288], ["O", 0.591, 0.871, 0.8678]]}, "definitions": "The barrier for holes is the channel's valence edge less the insulator's, and that for electrons is the insulator's conduction edge less the channel's. By our own rule, the glass's valence edge passes over one filled level for every 20 anions, which in oxides usually puts it 0.2 to 0.7 eV under the highest, and with nitrogen can put it further. Its conduction edge passes over up to as many empty levels that are spread over fewer than ten atoms.", "run_times": ["r²SCAN and HSE06 on the channel's crystal (8 atoms): 8 s on 16 vCPUs (Intel Xeon).", "melt, quench and vibrations of the glass with PET-MAD, 6 runs (120 atoms): 2,340 to 3,196 s each on 4 vCPUs (AMD EPYC).", "r²SCAN relaxation of the glass in the DFT code, 6 runs (120 atoms): 107 to 389 s each on 16 vCPUs (AMD EPYC, Intel Xeon).", "levels of the glass in the DFT code, once with HSE06 and twice with dielectric-dependent PBE0, 6 runs (120 atoms): 426 to 855 s each on 16 vCPUs (AMD EPYC, Intel Xeon).", "melt and quench of the insulator on the channel with PET-MAD, 10 runs (285 atoms): 647 to 4,274 s each on 16 vCPUs (AMD EPYC, Intel Xeon).", "r²SCAN relaxation of the stack in the DFT code, 10 runs (381 atoms): 244 to 818 s each on 16 vCPUs (Intel Xeon)."]}